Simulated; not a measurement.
{"formula": "Cs2CuVCl6", "space_group": "P-3m1", "property": "relaxed structure and formation energy", "method": {"name": "r²SCAN+U+rVV10 (U = 1 eV on V)", "program": "dft", "known_error": "On oxides and halides with a U in our tests, it missed measured formation enthalpies by 0.03 eV per atom and volumes by 2% on average. Its competing phases and elements may have used any of our builds. Put on one zero, their energies agreed within 0.13 meV per atom in nine of ten, but about one magnetic run in fifty ended in another state."}, "notes": ["A learned potential took the relaxation's first steps, and DFT finished it. No distortion of lower symmetry was looked for, except any that an order of spins or orbitals brings, so the crystal may be unstable against one.", "The hull is built from a list of measured and predicted phases of these elements, in the same method. Most of those were relaxed by a learned potential and then loosely by DFT, which in a few left the potential's cell as it was.", "The energies of the metals with a U, and of O₂, F₂ and Cl₂, each have a shift that is fitted to measured formation enthalpies.", "The formation energy is relative to bcc Cs, fcc Cu, V's fitted energy and Cl₂'s fitted energy.", "Our list of phases has no other structure of this formula, so none was compared.", "r²SCAN binds monovalent Cu in halides too weakly against divalent Cu and the metal, by 0.3 to 0.5 eV for each Cu atom in our tests against measurement. So it makes the real CuCl, CuBr and CuI unstable, and halides with less Cu too stable.", "In our tests on five chlorides and bromides, the gap in r²SCAN with a U was up to 1.5 eV too narrow.", "r²SCAN+U+rVV10 can choose the wrong magnetic order, or give one to a crystal that really has none."], "caution": "Some of these results are doubtful; see the notes after them.", "values": {"formation_energy_eV_per_atom": -1.713, "energy_above_hull_meV_per_atom": 0, "band_gap_eV": 0.16, "gap_is_direct": false, "least_direct_gap_eV": 0.21, "density_g_per_cm3": 3.78, "volume_Å3_per_atom": 26.02, "magnetic_order": "ferromagnetic", "kind_of_order_is_decided_in_this_method": false, "net_moment_μB_per_formula_unit": 2.0, "dimensions_of_bonding": 3, "is_polar": false, "nearest_neighbours_Å": {"V–Cl": 2.41, "Cu–Cl": 2.5, "Cs–Cl": 3.59}, "neighbours": {"Cs": "12 Cl (6 at 3.59, 3 at 3.63 and 3 at 3.65 Å) [CsCl₁₂ anticuboctahedron]", "Cu": "6 Cl at 2.50 Å and 2 V at 2.93 Å [CuCl₆ octahedron, angles 86 to 94°]", "V": "6 Cl at 2.41 Å and 2 Cu at 2.93 Å [VCl₆ octahedron]", "Cl": "1 V at 2.41 Å, 1 Cu at 2.50 Å (V–Cl–Cu 73°) and 4 Cs (2 at 3.59, 1 at 3.63 and 1 at 3.65 Å)"}, "lowest_mixture_of_other_formulas": [{"formula": "Cs3V2Cl9", "space_group": "P6_3/mmc", "share_of_atoms": 0.7, "formation_energy_eV_per_atom": -1.935, "structure_is_from": "the Materials Project"}, {"formula": "CsCu2Cl3", "space_group": "P-1", "share_of_atoms": 0.3, "formation_energy_eV_per_atom": -1.184, "structure_is_by_analogy": true}], "energy_above_that_mixture_meV_per_atom": -3}, "structure": {"cell": {"a": 7.165, "c": 5.854}, "sites": [["Cs", "2d", "1/3", "2/3", 0.2392], ["Cu", "1a", 0, 0, 0], ["V", "1b", 0, 0, 0.5], ["Cl", "6i", 0.1589, 0.8411, 0.7366]], "relaxed_in": "r²SCAN+U+rVV10 (U = 1 eV on V)", "before_relaxation": {"source": "a calculated one, made by putting other elements into a structure from the Materials Project or the Crystallography Open Database and relaxing it with the learned potential PET-OMat", "space_group": "P-3m1", "cell": {"a": 7.354, "c": 6.03}, "sites": [["Cs", "2d", "1/3", "2/3", 0.2466], ["Cu", "1a", 0, 0, 0], ["V", "1b", 0, 0, 0.5], ["Cl", "6i", 0.1538, 0.8462, 0.7349]]}}, "notes_on_the_results": {"notes": ["Another state ties with parallel spins, which are shown by convention.", "Through its 6 Cl, Cu shares faces with 2 V. Through its 6 Cl, V shares faces with 2 Cu. That count leaves out Cs.", "The CsCu₂Cl₃ in the mixture lies 31 meV per atom below a measured form, which is in space group Cmcm (COD 7246301).", "The magnetic order is undecided, since the lowest states are too close to rank with confidence.", "Occupations of the d shells' natural orbitals, out of 1 for each spin, with U = 1 eV on V: V, majority 0.99 × 2, 0.27 × 2, 0.23 and minority 0.22 × 2, 0.11, 0.06 × 2.", "The electrons with a U may settle in several states, and this is the lowest that a search found in this cell.", "The band gap is indirect, from M to A. Both edges of the gap belong to the majority spin. The least direct gap within one spin lies at A."]}, "run_times": {"relaxation_and_ground_state": ["r²SCAN+U+rVV10 single point (10 atoms, 48 k-points, spin-polarised): 76 s on 4 vCPUs (Intel Xeon).", "r²SCAN+U+rVV10 search for the lowest filling of the orbitals, 2 runs (10 atoms, 12 k-points, spin-polarised, light settings): 18 s to 9.3 min each on 4 vCPUs (Intel Xeon).", "r²SCAN+U+rVV10 single point, 10 runs (10 atoms): from 9 s (80 k-points, light settings) to 61 s (48 k-points, spin-polarised) on 4 vCPUs (Intel Xeon), summing to 4.6 min.", "r²SCAN+U+rVV10 single point, 9 runs (spin-polarised): from 7 s (10 atoms, 189 k-points) to 43 s (40 atoms, 24 k-points, light settings) on 16 vCPUs, summing to 3.1 min.", "r²SCAN+U+rVV10 relaxation (10 atoms, 80 k-points, spin-polarised, 5 steps): 19 s on 16 vCPUs (Intel Xeon).", "r²SCAN+U+rVV10 single point with band energies, 3 runs (10 atoms, 180 k-points, spin-polarised): from 6 s (bands at 21 k-points) to 11 s (bands at 94 k-points) on 16 vCPUs (AMD EPYC), summing to 23 s.", "Together these used 2.0 vCPU-hours."]}}